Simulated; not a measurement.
{"formula": "Pd13Pt2", "space_group": "P-1", "property": "plasma frequency and Fermi velocity", "method": {"name": "r²SCAN", "program": "The DFT code and BoltzTraP2 26.3.1", "known_error": "In our tests on 28 metals, its plasma frequencies missed the measured ones by 13% in the median and were mostly too high, most of all in the magnets Fe and FeSn, at 1.7 and 2.6 times the measured."}, "notes": ["These are the figures of the magnetic order that is given, and can change much with that order.", "The remaining notes are on the crystal's structure and ground state.", "The magnetic orders were compared without spin–orbit coupling, which is strong on Pt, and can change which is lowest.", "r²SCAN can give a metal moments that are too large, or that the real one lacks, and can choose the wrong order."], "caution": "Some of these results are doubtful; see the notes after them.", "structure": {"cell": {"a": 6.192, "b": 6.193, "c": 6.781, "alpha": 68.56, "beta": 68.59, "gamma": 84.3}, "sites": [["Pd", "1a", 0, 0, 0], ["Pd", "2i", 0.0672, 0.7331, 0.4026], ["Pd", "2i", 0.1328, 0.466, 0.8017], ["Pd", "2i", 0.2003, 0.201, 0.1993], ["Pd", "2i", 0.2677, 0.9344, 0.5993], ["Pd", "2i", 0.3338, 0.6678, 0.001], ["Pd", "2i", 0.3998, 0.4006, 0.4017], ["Pt", "2i", 0.4659, 0.1325, 0.8012]], "relaxed_in": "r²SCAN", "starting_structure": "a calculated one from the Alexandria database"}, "values": {"plasma_frequency_eV": null, "rms_fermi_velocity_1e5_m_per_s": null, "resistivity_times_mean_free_path_1e-16_ohm_m2": null, "spin_polarisation_of_current_percent": null}, "ground_state": {"method": "r²SCAN", "program": "dft", "energy_above_hull_meV_per_atom": 3, "magnetic_order": "ferromagnetic"}, "notes_on_the_results": {"notes": ["The sums over the Fermi surface are at 300 K, without spin–orbit coupling. The plasma frequency is Drude's, unscreened. All electrons are taken to have one mean free path λ, which isn't calculated. Correlations that make electrons heavier are left out. The figures below failed a check, so they are only a guide, and aren't given as values.", "The plasma frequency is 5.44 eV at 3° from [1−10], 5.17 at 21° from the normal to the ab plane and 5.01 at 5° from [111], with a root mean square of 5.21. The root-mean-square velocity is 3.43 × 10⁵ m/s.", "The resistivity times λ is 7.50 × 10⁻¹⁶ Ω m² at 6° from [1−10], 8.13 at 9° from [11−1] and 9.00 at 12° from [111], with a harmonic mean of 8.16.", "The mean plasma frequency is 4.00 eV for the majority spin and 3.34 eV for the minority spin, which add in squares. In these sums the two spins have 0.19 and 1.14 states per eV and atom, with root-mean-square velocities of 7.00 and 2.38 × 10⁵ m/s. With one relaxation time, the current's spin polarisation is 18%, in favour of the majority spin.", "These figures aren't settled: between the two densest k-meshes that were used, the lowest, the middle and the highest plasma frequency differ by 0.32, 0.32 and 0.35 eV, and their root mean square by 6%.", "These figures fail our check of the slopes at some points, where the interpolated ones are about 11% too shallow."]}, "run_times": {"this_property": ["r²SCAN single point with band energies, 67 runs (15 atoms, 384 k-points, spin-polarised): from 57 s to 4.3 min (both of those: bands at 272 k-points) on 16 vCPUs, summing to 2.0 h.", "BoltzTraP2, band interpolation and Boltzmann transport, 3 runs (15 atoms): from 24 s (32 bands, 485 irreducible k-points) to 35 s (33 bands, 1,238 irreducible k-points) on 4 vCPUs, summing to 85 s.", "BoltzTraP2, band interpolation and Boltzmann transport, 2 runs (15 atoms, 33 bands): 54 s (3,529 irreducible k-points) and 5.2 min (10,352 irreducible k-points) on 32 vCPUs.", "Together these used 36 vCPU-hours."]}}